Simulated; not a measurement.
{"formula": "MgO", "space_group": "Fm-3m", "property": "the optical frequencies, with the atoms that move in each", "method": {"name": "lattice dynamics at Γ, starting from the crystal as relaxed in optB86b-vdW", "program": "VASP 6.6.1", "run_in": "optB86b-vdW", "as_run": ["VASP calculated the vibrations at Γ from displacements in optB86b-vdW, for the relaxed crystal."], "in_general": "The harmonic frequencies at the zone centre of the primitive cell are calculated in the ground state's own method and magnetic order, for a metal or an insulator. They leave out the longitudinal shift, anharmonicity and the rest of the zone, so they can't show that a crystal is stable. Against 15 or more crystals' measurements, r²SCAN's and HSE06's highest frequency was typically 2 or 3% off, more if soft. Our DFT code gives the force constants, or VASP the forces on displaced atoms, from which our own scripts take them. The scripts impose the crystal's symmetry and the acoustic sum rule, and find the modes."}, "notes": ["VASP calculated the vibrations at Γ from displacements in optB86b-vdW, for the relaxed crystal."], "structure": {"cell": {"a": 4.228}, "sites": [["Mg", "4a", 0, 0, 0], ["O", "4b", 0.5, 0.5, 0.5]], "relaxed_in": "optB86b-vdW", "starting_structure": "a measured one from the Crystallography Open Database"}, "values": {"lowest_optical_vibration_at_Γ_in_cm⁻¹": 386, "highest_vibration_at_Γ_without_the_longitudinal_shift_in_cm⁻¹": 386}, "notes_on_the_results": {"notes": ["Optical vibrations at Γ in cm⁻¹: 386 (×3). Its kinetic energy is 60% O and 40% Mg. In a polar crystal these are the transverse frequencies.", "Each element's frequency in cm⁻¹, if one of its atoms moved in every primitive cell, all in step, with the other atoms held, as a root mean square over sites and directions: Mg 243 and O 299. That leaves out the forces between an atom and its own copies, the nearest 3.0 Å away, so an atom that moved alone could be far faster. The root mean square of all the frequencies at Γ, with the three acoustic ones as zero, is 273 cm⁻¹."]}, "run_times": {"this_calculation": ["VASP, optB86b-vdW forces in one displaced cell for Γ phonons, 2 runs (2 atoms, 8×8×8 k-mesh): 12 to 13 s each on 16 vCPUs."]}}